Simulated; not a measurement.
{"formula": "ScCu2Ga", "space_group": "P6_3/mmc", "property": "relaxed structure and formation energy", "method": {"name": "r²SCAN", "program": "dft", "known_error": "On alloys and other crystals with few anions or none in our tests, it missed measured formation enthalpies by 0.05 eV per atom and volumes by 1.5% on average. Its competing phases and elements may have used any of our builds. Put on one zero, their energies agreed within 0.13 meV per atom in nine of ten, but about one magnetic run in fifty ended in another state."}, "notes": ["A learned potential took the relaxation's first steps, and DFT finished it. No distortion of lower symmetry was looked for, except any that an order of spins or orbitals brings, so the crystal may be unstable against one.", "The hull is built from a list of measured and predicted phases of these elements, in the same method. Most of those were relaxed by a learned potential and then loosely by DFT, which in a few left the potential's cell as it was.", "In our tests the cohesive energies of 22 transition metals missed by 0.4 eV per atom on average, and a compound carries its elements' errors in proportion.", "The states at the Fermi level are averaged over about 0.1 eV.", "The formation energy is relative to hcp Sc (ferromagnetic in r²SCAN, unlike the real metal; the moments lower that metal by about 40 meV per Sc atom), fcc Cu and α-Ga."], "structure": {"cell": {"a": 4.169, "c": 8.024}, "sites": [["Sc", "2c", "1/3", "2/3", 0.25], ["Cu", "4f", "1/3", "2/3", 0.5866], ["Ga", "2a", 0, 0, 0]], "relaxed_in": "r²SCAN", "before_relaxation": {"source": "a calculated one from the Alexandria database", "space_group": "P6_3/mmc", "cell": {"a": 4.22, "c": 8.063}, "sites": [["Sc", "2c", "1/3", "2/3", 0.25], ["Cu", "4f", "1/3", "2/3", 0.5877], ["Ga", "2a", 0, 0, 0]]}}, "values": {"formation_energy_eV_per_atom": -0.402, "energy_above_hull_meV_per_atom": 18, "cohesive_energy_eV_per_atom": 4.07, "band_gap_eV": 0.0, "states_at_fermi_level_per_eV_per_atom": 0.53, "unenhanced_sommerfeld_coefficient_mJ_per_K2_per_mol_of_atoms": 1.26, "density_g_per_cm3": 6.65, "volume_Å3_per_atom": 15.1, "magnetic_order": "none", "dimensions_of_bonding": 3, "is_polar": false, "nearest_neighbours_Å": {"Cu–Ga": 2.51, "Sc–Cu": 2.7}, "neighbours": {"Sc": "8 Cu (2 at 2.70 and 6 at 2.74 Å) and 6 Ga at 3.13 Å", "Cu": "3 Ga at 2.51 Å, 4 Cu (1 at 2.62 and 3 at 2.78 Å) and 4 Sc (1 at 2.70 and 3 at 2.74 Å)", "Ga": "6 Cu at 2.51 Å and 6 Sc at 3.13 Å"}, "lowest_mixture_of_other_formulas": [{"formula": "ScCuGa", "space_group": "Imm2", "share_of_atoms": 0.75, "formation_energy_eV_per_atom": -0.561, "structure_is_from": "Alexandria"}, {"formula": "Cu", "share_of_atoms": 0.25}], "energy_above_that_mixture_meV_per_atom": 18}, "measured": ["Measured on ScGaCu2 (Fm-3m): volume 14.59 Å³/atom (diffraction)."], "notes_on_the_results": {"notes": ["Another structure of this formula, a measured one (COD 1524876) in space group Fm-3m, lies 3 meV per atom above the crystal, which counts as a tie, and its volume is about 5% smaller.", "No lower state came from starting with parallel or opposed spins."]}, "run_times": {"relaxation_and_ground_state": ["The learned potential PET-MAD, first guess at the structure, which DFT may not use (8 atoms): 10 s on 4 vCPUs (AMD EPYC).", "r²SCAN single point, 9 runs (8 atoms): from 8 s (486 k-points, light settings) to 16 s (405 k-points, spin-polarised, light settings) on 4 vCPUs (AMD EPYC), summing to 1.9 min.", "r²SCAN single point, 3 runs (16 atoms, spin-polarised, light settings): from 10 s (243 k-points) to 15 s (250 k-points) on 16 vCPUs (AMD EPYC), summing to 39 s.", "r²SCAN relaxation (8 atoms, 405 k-points, 5 steps): 14 s on 4 vCPUs (AMD EPYC).", "r²SCAN single point with band energies (8 atoms, 500 k-points, bands at 158 k-points): 22 s on 4 vCPUs (AMD EPYC).", "Together these used 21 vCPU-minutes."]}}